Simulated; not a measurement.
{"formula": "Sc3Rh5B2", "space_group": "P4/mbm", "property": "surface energy and work function", "of": {"face": "(2 1 0)", "terminations": ["Sc, with Sc3Rh3 at 0.74 Å beneath it as cut", "Rh2B2, with Rh at 0.20 Å beneath it as cut"]}, "method": {"name": "r²SCAN on a slab", "program": "dft", "known_error": "In our r²SCAN tests, work functions were 0.2 eV too low on average and up to 0.7 (37 faces of 16 crystals), and five elements' mean surface energies within 21% of measurement; compounds' are untested."}, "notes": ["The surface stress is rough: in our test on one face of a metal, it went from 0.8 to 1.9 N/m with the mesh and the thickness.", "The slab's two sides differ, so its energy and stress are their means, and any pair of numbers is in the order of the terminations.", "The slab is bare and stoichiometric. A learned potential (PET-OMat) chose its cut and starting positions, from which r²SCAN relaxed it, with its middle held. A reconstruction may have been missed, and no other thickness was tried."], "values": {"mean_surface_energy_J_per_m2": 2.26, "work_function_eV": [3.8, 4.53], "mean_tensile_surface_stress_averaged_over_directions_N_per_m": 1.4, "outer_atoms_move_out_from_slab_middle_A": [{"Sc": -0.29}, {"B": -0.37, "Rh": -0.16}]}, "structure": {"cell": {"a": 9.447, "c": 3.091}, "sites": [["Sc", "2a", 0, 0, 0], ["Sc", "4g", 0.1747, 0.6747, 0], ["Rh", "2c", 0, 0.5, 0.5], ["Rh", "8j", 0.0714, 0.2231, 0.5], ["B", "4g", 0.3772, 0.8772, 0]], "relaxed_in": "r²SCAN", "starting_structure": "a measured one from the Crystallography Open Database", "slab": {"atoms": 60, "thickness_A": 12.7, "surface_cell": {"a": 3.09, "b": 21.12, "gamma": 90.0}}}, "ground_state": {"method": "r²SCAN", "program": "dft", "energy_above_hull_meV_per_atom": 0, "magnetic_order": "none"}, "notes_on_the_results": {"notes": ["The cut breaks 30.6 Sc–Rh (2.70 to 2.95 Å), 12.3 Rh–Rh (2.70 to 3.13 Å), 9.2 Sc–B (2.71 to 2.85 Å), 6.1 Rh–B (2.18 to 2.25 Å) and 6.1 Sc–Sc (3.49 Å) bonds per nm², for the two new faces together.", "Another cut of this face gives 2.27 J/m², as the mean of its two sides."]}, "run_times": {"this_property": ["The learned potential PET-OMat, first guess at the structure, which DFT may not use (20 atoms): 12 s on 4 vCPUs (AMD EPYC).", "The learned potential PET-OMat, screening and relaxations of candidate slabs, 4 runs (at most 112 atoms): from 52 s (1 face) to 2.2 min (9 faces) on 16 vCPUs, summing to 5.2 min.", "r²SCAN relaxation in a fixed cell, 5 runs (cell with vacuum): from 68 s (40 atoms, 36 k-points, 5 steps) to 3.2 min (60 atoms, 24 k-points, 6 steps) on 16 vCPUs, summing to 11 min.", "r²SCAN single point, 7 runs: from 25 s (20 atoms, 756 k-points) to 3.4 min (40 atoms, 108 k-points, cell with vacuum) on 16 vCPUs, summing to 12 min.", "r²SCAN single point (20 atoms, 900 k-points): 45 s on 4 vCPUs (Intel Xeon 6975P-C).", "r²SCAN single point (40 atoms, 90 k-points, cell with vacuum): 86 s on 16 vCPUs (AMD EPYC).", "r²SCAN relaxation in a fixed cell (40 atoms, 36 k-points, cell with vacuum, 5 steps): 5 s on one H100 GPU.", "Together these used 7.8 vCPU-hours and 5 s of an H100.", "These runs were for 6 cuts of its faces together."]}}